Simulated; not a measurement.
{"formula": "InP", "space_group": "F-43m", "property": "a dopant's or impurity's charge states, levels and formation energy", "of": {"defect": "N on P's site"}, "series": ["Guests on P's site in InP (F-43m)", "N on P's site in different crystals"], "results": {"r²SCAN+rVV10": {"method": {"name": "r²SCAN+rVV10 supercell at one k-point, searched from several starting structures in PBEsol, corrected for its size, and set against HSE06's band edges, with the energies of the states that are stable or nearly so from a larger supercell of 128 atoms at four k-points", "program": "VASP 6.6.1 for the supercells and the alignment of the band edges, and our DFT code for the host's permittivities, gap in HSE06 and competing phases, with our own scripts for the search, the relaxations and the size correction", "known_error": "As it's run here, against 16 measured levels of s and p elements on a site (12 in Si or Ge), this method was 0.09 eV off on average, or 7% of the gap (34% at worst), where guessing mid-gap is 31% off. That passed our mark. It gave no value for 2 more. The tests of the method as it's run here weren't blind: the calculation, and our rules for which values count, were refined after results on those cases had been seen, though nothing was fitted to them. Formation energies were checked only for 8 interstitial 3d metals in Si, and were 0.43 eV (16%) from measured ones on average, and mostly too low.", "formation_energies": "They are VASP's, all raised by 0.12 eV, which is our DFT code's difference from it on single points at a charge of 0, each with its own elements. That is because VASP's PAW files here are lighter."}, "values": {"host_band_gap_in_HSE06_eV": 1.42, "stable_charges": [0], "transition_levels": [], "formation_energy_with_fermi_level_at_valence_band_top_eV": {"0": 1.63, "-1": 3.38, "-2": 5.41}, "formation_energy_with_fermi_level_in_mid_gap_eV": 1.63, "growth_for_these_energies": {"favours_the_defect": "most", "chemical_potentials_from_elements_at_0_K_eV": {"N": -1.03, "P": -0.71}, "in_equilibrium_with": ["elemental In", "N₂ gas at 1000 K and 1 bar"]}}, "bader_charges": {"method": "Bader's partition of r²SCAN+rVV10's density in our DFT code, on VASP's structures and spins, in units of e. They are usually much smaller than formal charges.", "by_the_cell's_charge": {"0": {"guest": -1.44, "atom_that_it_replaces": -0.97, "nearest_neighbours": [{"element": "In", "count": 4, "mean_charge": 1.11, "in_the_perfect_crystal": 0.97}]}}}, "second_code": {"method": "Our DFT code repeated the stable states in r²SCAN+rVV10 as single points on VASP's structures and spins, with its own PAW files and its own energies of the elements. It then searched each for a lower electronic state, with the spin free and the atoms held. The structures, the band edges, any change in a larger supercell and any hydrogen-like estimate are taken from the first calculation, so those aren't checked.", "formation_energy_from_the_elements_in_mid_gap": {"VASP_eV": 1.19, "dft_eV": 1.3, "difference_as_percent": 9.9}, "search_by_charge": {"0": "It found no state more than 0.05 eV lower."}}}, "HSE06": {"method": {"name": "HSE06 supercell at one k-point, with the atoms relaxed from where r²SCAN+rVV10 left them after a search in PBEsol, and corrected for its size, with r²SCAN+rVV10's changes of energy in a larger supercell of 128 atoms at four k-points", "program": "Our DFT code, after the semilocal runs in VASP 6.6.1, with our own scripts for the search, the relaxations and the size correction", "known_error": "As it's run here, against 18 measured levels of s and p elements on a site (13 in Si or Ge), this method was 0.08 eV off on average, or 9% of the gap (36% at worst), and mostly too high, where guessing mid-gap is 32% off. That passed our mark. The tests of the method as it's run here weren't blind: the calculation, and our rules for which values count, were refined after results on those cases had been seen, though nothing was fitted to them."}, "values": {"host_band_gap_eV": 1.42, "stable_charges": [0], "transition_levels": []}}, "DD-RSH-CAM": {"method": {"name": "DD-RSH-CAM supercell at one k-point, with the atoms relaxed from where r²SCAN+rVV10 left them after a search in PBEsol, and corrected for its size, with r²SCAN+rVV10's changes of energy in a larger supercell of 128 atoms at four k-points", "program": "Our DFT code, after the semilocal runs in VASP 6.6.1, with our own scripts for the search, the relaxations and the size correction", "known_error": "As it's run here, against 16 measured levels of s and p elements on a site (13 in Si or Ge), this method was 0.10 eV off on average, or 10% of the gap (42% at worst), and mostly too high, where guessing mid-gap is 31% off. That passed our mark. It gave no value for 2 more. The tests of the method as it's run here weren't blind: the calculation, and our rules for which values count, were refined after results on those cases had been seen, though nothing was fitted to them."}, "values": {"host_band_gap_eV": 1.45, "stable_charges": [0], "transition_levels": []}}}, "agreement": "The functionals r²SCAN+rVV10, HSE06 and DD-RSH-CAM agree that this defect stays neutral, with no donor or acceptor level. These results aren't independent: the hybrids start from r²SCAN+rVV10's structures and spins, or from each other's, and try no other charge, and r²SCAN+rVV10 takes HSE06's band edges.", "formation_energy_from_the_elements_in_mid_gap": {"about": "The guest comes from its element at 0 K, and any atom that it replaces returns to its own, so no compound limits their chemical potentials. The Fermi level is in the middle of HSE06's gap, and each method has its own lowest charge there. The elements have r²SCAN's structures and magnetic orders in each method, but for weak moments and moves worth under 0.05 eV, and any change that r²SCAN found in a larger supercell is added in each. Unless it's noted otherwise, the r²SCAN and rev-vdW-DF2 values are VASP's, shifted by our DFT code's difference from it on single points in r²SCAN. The HSE06 value comes from the same code and supercells as its levels, with no dispersion forces. The rev-vdW-DF2 value comes from single points in VASP on r²SCAN's structures and spins, at each charge within 0.5 eV of the lowest in r²SCAN. HSE06's and rev-vdW-DF2's formation energies haven't been checked against measurements.", "r²SCAN+rVV10": {"program": "VASP, shifted towards our DFT code", "charge": 0, "energy_eV": 1.3}, "HSE06": {"program": "our DFT code", "charge": 0, "energy_eV": 1.69, "by_charge_with_fermi_level_at_valence_band_top_eV": {"0": 1.69}}, "rev-vdW-DF2": {"program": "VASP, shifted towards our DFT code", "charge": 0, "energy_eV": 1.04}, "agreement": {"on_the_sign": "they agree", "spread_eV": 0.65, "spread_as_percent_of_the_mean_size": 48}}, "explaining_quantities": {"about": "These are for the first supercell, and the charges that came out stable, except those whose energy is only an estimate. Each functional relaxes from the last one's structure, and stops once it's predicted to gain under 8 meV more (16 in r²SCAN, after its first step), so distances may be a few hundredths of an Å off its own minimum, or still the last one's. One k-point can split bonds that should be equal, by as much as 6% for a soft centre in a narrow gap, and so a splitting of that size doesn't show a real distortion. A guest's move off its site may be false too. Orbitals are Kohn–Sham ones at the supercell's one k-point, which misses the band edges, and count from that functional's own valence-band top with no correction for the cell's charge, so they aren't transition levels. The nearest atoms needn't all be bonded.", "host_band_edges_on_r²SCAN+rVV10's_structure_with_the_mean_potentials_aligned": {"r²SCAN+rVV10": {"valence_band_top_eV": 0.0, "conduction_band_bottom_eV": 1.07}, "HSE06": {"valence_band_top_eV": -0.24, "conduction_band_bottom_eV": 1.18}}, "host_static_permittivity_in_r²SCAN_principal_values": [12.5, 12.5, 12.5], "r²SCAN+rVV10": {"moments_and_shares": "within VASP's atomic spheres", "nearest_atoms_of_the_replaced_atom_Å": {"In": [2.55, 2.55, 2.55, 2.55]}, "by_charge": {"0": {"no_atom_moved_in_this_functional": true, "nearest_atoms_Å": {"In": [2.26, 2.26, 2.27, 2.27]}, "guest_off_its_site_Å": 0.01, "largest_move_of_a_host_atom_Å": 0.29, "the_cell's_moment_μB": 0, "highest_filled_orbital": {"eV": -0.1, "percent_on_the_guest": 2}, "lowest_empty_orbital": {"eV": 1.33, "percent_on_the_guest": 12}}}}, "HSE06": {"moments_and_shares": "Hirshfeld's and Voronoi's, in our DFT code", "nearest_atoms_of_the_replaced_atom_Å": {"In": [2.55, 2.55, 2.55, 2.55]}, "by_charge": {"0": {"nearest_atoms_Å": {"In": [2.26, 2.26, 2.27, 2.27]}, "guest_off_its_site_Å": 0.0, "largest_move_of_a_host_atom_Å": 0.29, "the_cell's_moment_μB": 0, "highest_filled_orbital": {"eV": -0.15, "percent_on_the_guest": 1}, "lowest_empty_orbital": {"eV": 1.82, "percent_on_the_guest": 11}}}}, "DD-RSH-CAM": {"moments_and_shares": "Hirshfeld's and Voronoi's, in our DFT code", "nearest_atoms_of_the_replaced_atom_Å": {"In": [2.55, 2.55, 2.55, 2.55]}, "by_charge": {"0": {"nearest_atoms_Å": {"In": [2.25, 2.26, 2.26, 2.26]}, "guest_off_its_site_Å": 0.0, "largest_move_of_a_host_atom_Å": 0.29, "the_cell's_moment_μB": 0, "highest_filled_orbital": {"eV": -0.14, "percent_on_the_guest": 1}, "lowest_empty_orbital": {"eV": 1.88, "percent_on_the_guest": 11}}}}}, "structure": {"host": {"relaxed_in": "r²SCAN+rVV10", "relaxed_by": "our DFT code", "cell": {"a": 5.886}, "sites": [["In", "4a", 0, 0, 0], ["P", "4c", 0.25, 0.25, 0.25]], "starting_structure": "a measured one from the Crystallography Open Database"}, "defect_in_r²SCAN+rVV10": {"supercell_vectors_Å": [[-8.829, 0.0, 8.829], [0.0, 8.829, 8.829], [-8.829, 8.829, 0.0]], "the_16_nearest_atoms_from_the_guest_by_charge_Å": {"0": [["In", 1.31, -1.3, 1.31], ["In", -1.31, -1.3, -1.31], ["In", -1.3, 1.31, 1.31], ["In", 1.31, 1.32, -1.3], ["P", -0.01, -2.89, -2.89], ["P", 2.9, -2.89, 0.02], ["P", -2.9, -2.89, -0.01], ["P", -2.9, 0.0, -2.89], ["P", 0.01, -2.89, 2.9], ["P", -2.9, 0.03, 2.9], ["P", 2.9, 0.03, -2.9], ["P", 0.02, 2.91, -2.89], ["P", -2.9, 2.91, 0.03], ["P", 2.9, 0.0, 2.9], ["P", -0.02, 2.91, 2.9], ["P", 2.9, 2.91, -0.02]]}}}, "notes": {"on all the methods": ["Charges from +2 to −2 were calculated, in a supercell of 54 atoms whose images lie 12.5 Å apart. There, at one mean-value k-point, away from Γ, VASP relaxed 27 defect structures with PBEsol, and then, with r²SCAN+rVV10, the best at each charge that the defect held. A relaxation stops, often at its first step in the second functional, once it is predicted to gain under 4 meV more in the first or 8 meV in the second (16 after its first step), and that gain is counted. One that runs out of steps may have up to 50 meV left. The size correction (after Kumagai and Oba) uses a static permittivity of 12.5. Of the structures in PBEsol, 8 began from random distortions, at charges of 0 and −1. Where PBEsol left other forms near the best there, the lowest few were relaxed in r²SCAN+rVV10 too. Last, two in PBEsol began from the best structure of a nearby charge. That stage found no clearly lower state that is counted.", "At a charge of 0, it has 4 In at 2.26 Å, where P had 4 In at 2.55 Å.", "An electron that might trap itself beside it wasn't sought.", "Only the nearest neighbours are listed, so longer bonds may be left out.", "Every value leaves out spin–orbit coupling, which in r²SCAN+rVV10 narrows the host's gap by 0.03 eV (3%).", "The host was relaxed with its symmetry kept. On a coarser k-mesh that both codes took, VASP's gap with the supercell's PAW files differs from our DFT code's in HSE06 by −0.004 eV (−0.2%), and in DD-RSH-CAM by −0.016 eV (−1.1%).", "DD-RSH-CAM's share of exact exchange comes from the electronic permittivity in r²SCAN, and wasn't made self-consistent. Fitted to the screening in the random-phase approximation on r²SCAN's bands, its inverse range is 1.20 Å⁻¹.", "The search can still miss a lower structure. In 91 settled defects of a random sample, twelve further random starting structures at each charge that they held lowered the least energy at some Fermi level by over 0.1 eV in 11, in r²SCAN's first supercell. The median of those falls was 0.4 eV (17% of the gap), and the largest 1.9 eV. Counting unstable charges too, 27 of 424 states fell by over 0.1 eV. This record's values include no such further random structures.", "To scale any error here, 0.1 eV is 7.1% of this crystal's gap in HSE06. The tests and other runs of ours that the methods' notes cite mostly used earlier builds of the programs."], "on r²SCAN+rVV10": ["Aligned by the mean electrostatic potential, HSE06's valence-band top lies 0.24 eV below r²SCAN+rVV10's, and its conduction-band bottom 0.11 eV above r²SCAN+rVV10's, whose gap is 1.07 eV with the supercell's settings. Unless it is said below, a deep level stays put while those edges move, so its depth changes by that edge's shift.", "With r²SCAN+rVV10, VASP also relaxed the states that are stable or nearly so in a larger supercell, of 128 atoms whose images lie 16.6 Å apart, and corrected them likewise. That changed their energies by −0.11 eV at 0 and −0.03 eV at −1. In that cell they and the perfect crystal were last relaxed with four k-points in place of one, which by itself changed their energies by up to 0.04 eV. The results include those changes, while the structures are the first cell's. Any other charge takes the change of the nearest one that was repeated. Counting from the valence-band top, the first cell alone gave no level in the gap. A still larger cell might move the formation energy by up to as much again, either way.", "The defect is neutral at every Fermi level, with no level in the gap. No negative state was found to be stable in the gap (though the crossing (0/−1) lies only 0.34 eV inside the conduction band).", "With the Fermi level at the valence-band top, the formation energy is 3.24 eV at a charge of +2 and 3.82 eV at +1. By these runs those charges are never stable, and in a larger cell the defect may not keep them.", "N₂ is taken as no richer than at 1000 K and 1 bar, and all else is at 0 K.", "The chemical potentials rest on energies at 0 K in r²SCAN+rVV10, by our DFT code, of the elements, the host and any competing phases, each relaxed within its symmetry and searched for lower magnetic states in small cells. Those phases were picked from lists of known and predicted crystals by earlier calculations and learned potentials' estimates, so one may have been missed. Unmeasured cells that seem to be only the host with a little of the guest weren't counted."], "on HSE06": ["Our DFT code then relaxed the perfect cell and five of the defect's structures in HSE06, on the same lattice but without dispersion forces. The perfect cell's atoms hardly moved. The valence-band top is the perfect cell's highest level, moved by HSE06's step from its k-point to the true top, and the gap of 1.4 eV is HSE06's by our DFT code.", "At each structure's end our DFT code searched for a lower electronic state, with the net spin free. The atoms were held in that search, so it can miss a state that is lower only once they have moved. For the states that count it found none more than 0.03 eV lower.", "With r²SCAN+rVV10, VASP also relaxed the states that are stable or nearly so in a larger supercell, of 128 atoms whose images lie 16.6 Å apart, and corrected them likewise. That changed their energies by −0.11 eV at 0 and −0.03 eV at −1. In that cell they and the perfect crystal were last relaxed with four k-points in place of one, which by itself changed their energies by up to 0.04 eV. HSE06 wasn't run in that cell, and its energies at those charges are given the same changes. Any other charge takes the change of the nearest one that was repeated.", "The defect is neutral at every Fermi level, with no level found in the gap. No positive state was found to be stable in the gap. No negative state was found to be stable in the gap (though the crossing (0/−1) lies only 0.42 eV inside the conduction band).", "Counting from the valence-band top, the study from r²SCAN+rVV10's energies, in the same gap, has no level in the gap.", "The defect's own relaxation in HSE06 gained 0.09 eV at +2, 0.02 eV at +1, 0.00 eV at 0, 0.00 eV at −1 and 0.01 eV at −2."], "on DD-RSH-CAM": ["Our DFT code then relaxed the perfect cell and five of the defect's structures in DD-RSH-CAM, on the same lattice but without dispersion forces. The perfect cell's atoms hardly moved. The valence-band top is the perfect cell's highest level, moved by DD-RSH-CAM's step from its k-point to the true top, and the gap of 1.5 eV is DD-RSH-CAM's by our DFT code. DD-RSH-CAM's share of exact exchange falls from 100% at short range to 10% at long range, which is the inverse of the crystal's electronic permittivity, and is half way between at 0.4 Å.", "At each structure's end our DFT code searched for a lower electronic state, with the net spin free. The atoms were held in that search, so it can miss a state that is lower only once they have moved. For the states that count it found none more than 0.03 eV lower.", "With r²SCAN+rVV10, VASP also relaxed the states that are stable or nearly so in a larger supercell, of 128 atoms whose images lie 16.6 Å apart, and corrected them likewise. That changed their energies by −0.11 eV at 0 and −0.03 eV at −1. In that cell they and the perfect crystal were last relaxed with four k-points in place of one, which by itself changed their energies by up to 0.04 eV. DD-RSH-CAM wasn't run in that cell, and its energies at those charges are given the same changes. Any other charge takes the change of the nearest one that was repeated.", "The defect is neutral at every Fermi level, with no level found in the gap. No positive state was found to be stable in the gap. No negative state was found to be stable in the gap (though the crossing (0/−1) lies only 0.38 eV inside the conduction band).", "Counting from the valence-band top, the study from r²SCAN+rVV10's energies, in HSE06's gap of 1.4 eV, has no level in the gap.", "The defect's own relaxation in DD-RSH-CAM gained 0.10 eV at +2, 0.02 eV at +1, 0.01 eV at 0, 0.01 eV at −1 and 0.01 eV at −2."]}, "run_times": ["HSE06 single point, with a search for lower states, in our DFT code (54 atoms): 12 s on one H200.", "HSE06 relaxation, with a search for lower states, in our DFT code, 6 runs (54 atoms): 9 to 22 s each on one H200.", "HSE06 band edges of the host in our DFT code (2 atoms): 8 s on 16 vCPUs (AMD EPYC).", "DD-RSH-CAM single point, with a search for lower states, in our DFT code (54 atoms): 17 s on one H200.", "DD-RSH-CAM relaxation, with a search for lower states, in our DFT code, 6 runs (54 atoms): 11 to 35 s each on one H200.", "DD-RSH-CAM band edges of the host in our DFT code (2 atoms): 22 s on 16 vCPUs (AMD EPYC).", "HSE06 single point of a reference in our DFT code, 2 runs (2 to 4 atoms): 8 to 54 s each on 8 vCPUs (AMD EPYC, Intel Xeon).", "r²SCAN+rVV10 single point, with a search for lower states, in our DFT code, 2 runs (54 atoms): 36 s each on 8 vCPUs (AMD EPYC).", "r²SCAN+rVV10 single point of a reference in our DFT code, 2 runs (2 to 4 atoms): 3 to 4 s each on 8 vCPUs (AMD EPYC)."]}